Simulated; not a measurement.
{"formula": "Cs2CoAuI6", "space_group": "Fmmm", "property": "Mössbauer parameters", "of": {"nucleus": "197Au"}, "method": {"name": "r²SCAN+rVV10", "program": "dft", "known_error": "Those of linear gold(I) were 11 to 38% too small, and those of square-planar gold(III) up to 1.9 mm/s off, most of all where the measured one is near zero. These runs use the DFT code's usual PAW data, as the ground state did."}, "notes": ["The hyperfine field rests on the calculated magnetic order, leaves out its orbital and dipolar parts, which can be as large, and isn't given as a value. It has hardly been tested at this nucleus, and may be several times off.", "Spin–orbit coupling is left out, which can move the gradients at and beside Au and I. In our tests it moved some heavy elements' by next to nothing, and Bi's in Bi₂Se₃ by over half.", "The gradients are those of the magnetic state, whose order, uneven filling of the orbitals or slight distortion can give a site a gradient or an asymmetry that the structure's symmetry forbids.", "The remaining notes are on the crystal's structure and ground state.", "In our tests on five chlorides and bromides, the gap in r²SCAN with a U was up to 1.5 eV too narrow.", "r²SCAN+U+rVV10 can choose the wrong magnetic order, or give one to a crystal that really has none.", "With a U, an order of the d orbitals can distort a crystal far more than it really does."], "caution": "The crystal's structure or ground state is in some doubt; see the notes after the results.", "values": {"sites": {"Au": {"isomer_shift_mm_per_s": null, "quadrupole_splitting_mm_per_s": -1.74, "Vzz_1e21_V_per_m2": -16.4, "asymmetry": 0.12, "Vzz_axis": "along b (towards a neighbouring I)", "contact_hyperfine_field_T": null}}}, "structure": {"cell": {"a": 11.3, "b": 11.66, "c": 11.88}, "sites": [["Cs", "8f", 0.25, 0.25, 0.25], ["Co", "4a", 0, 0, 0], ["Au", "4b", 0, 0, 0.5], ["I", "8g", 0.247, 0, 0], ["I", "8h", 0, 0.2715, 0], ["I", "8i", 0, 0, 0.2187]], "relaxed_in": "r²SCAN+U+rVV10 (U = 2.3 eV on Co)", "starting_structure": "a calculated one from the Alexandria database"}, "ground_state": {"method": "r²SCAN+U+rVV10", "program": "dft", "energy_above_hull_meV_per_atom": 74, "magnetic_order": "antiferromagnetic", "kind_of_order_is_decided_in_this_method": false}, "notes_on_the_results": {"notes": ["The parameters are for atoms at rest. Velocities are for the γ ray of 77.3 keV. They are calculated without the U, on the structure and in the magnetic order that r²SCAN+U+rVV10 gave. The splitting has the sign of eQVzz, for the ground level's tabulated quadrupole moment Q of +547 mb (Stone, IAEA, INDC(NDS)-0833, 2021).", "At Au the isomer shift comes out as −0.68 mm/s.", "At Au the calculation gives a contact hyperfine field of size 28.2 T.", "By Löwdin's projections in the DFT code, Au's d orbitals hold 9.66 electrons, and dxy + dx²−y² − (dxz + dyz)/2 − dz² is +0.15, with z along the axis of Vzz. These counts move charge from anions to cations, so they compare only between sites with like neighbours, and to about 0.03 electron. A positive imbalance makes Vzz more positive, but uneven p orbitals, which aren't counted, often outweigh it.", "The isomer shift is against a source in Pt, from the density at the nucleus by a straight line that is fitted to the measured shifts of 12 sites. It misses those by nearly a fifth of their range, so the shift isn't given as a value.", "The remaining notes are on the crystal's structure and ground state.", "The crystal's relaxation began in space group I4/mmm with 10 atoms in the primitive cell, and didn't keep that symmetry.", "The magnetic order is undecided, since the orders that were compared may have ended in different structures or states.", "Against the structure on which the magnetic orders were first compared, the lowest one's relaxation strains the crystal by up to 2.9% and shifts atoms by up to 0.21 Å.", "The electrons with a U may settle in several states, and this is the lowest that a search found in this cell.", "The ground state's band edges weren't searched for again with spin–orbit coupling, so its gap with that may be too wide."]}, "run_times": {"this_property": ["r²SCAN+rVV10 single point with electric field gradients (20 atoms, 72 k-points, spin-polarised): 2.2 min on 16 vCPUs (Intel Xeon).", "r²SCAN+rVV10 single point, 3 runs (20 atoms, spin-polarised): from 80 s (72 k-points) to 2.0 min (16 k-points) on 16 vCPUs, summing to 5.0 min.", "Together these used 1.9 vCPU-hours."]}}